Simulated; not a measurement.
{"formula": "SrCaZnIn", "space_group": "F-43m", "property": "orbital make-up of the electronic states", "method": {"name": "r²SCAN, with Löwdin's projections of the states", "program": "our DFT code", "known_error": "In our tests on 61 crystals, our DFT code and VASP agreed within 0.05 eV on a centre and 1 point on a share nine times in ten, but another choice of orbitals often changes a share by 10 to 60% of itself, and typically moves a centre by 0.1 eV, or by 0.3 for an early metal's d and 0.7 for a metal's p."}, "notes": ["Our DFT code projects the states on free atoms' orbitals, made orthogonal by Löwdin's method, and our own script averages over energy, so counts and shares are approximate.", "A shell's centre is the mean energy of the middle 80% of its filled states, over all its element's atoms, and its marks are the means around their 10% and 90% points. Its count includes its share of the bonds, so a formally empty shell has one too.", "In our tests against measurement (in arXiv:1505.05245 and arXiv:2007.11150), r²SCAN put the d states of Zn and Cd 1.6 to 3.2 eV too high.", "Energies are from the Fermi level, and states are counted down to −17 eV. A shell may have gaps between its marks, so its centre is a mean and needn't be a level. Weight in a distant band can pull a mark far out, and the centre too.", "Densities of states are of both spins, and are converged to about 5%, except beside narrow peaks and in dips. Those at the Fermi level are averaged over about 0.1 eV, so beside a steep edge they take in its tail.", "The rest of the states lies in shells that aren't named, such as most elements' outer s, or in no orbital, as between the atoms. Most metals' empty p shells aren't projected on, so their neighbours' counts and shares take in part of that weight.", "The empty d shells of Sr and Ca are projected on for the shares, and not for the counts.", "The d shells of Sr and Ca are wide enough to take in part of the neighbours' states, so their weight at the Fermi level can be too high.", "These states are calculated without spin–orbit coupling, which would split In 5p."], "structure": {"cell": {"a": 7.751}, "sites": [["Sr", "4a", 0, 0, 0], ["Ca", "4b", 0.5, 0.5, 0.5], ["Zn", "4c", 0.25, 0.25, 0.25], ["In", "4d", 0.75, 0.75, 0.75]], "relaxed_in": "r²SCAN", "starting_structure": "a calculated one from the Alexandria database"}, "values": {"filled_shells": {"Zn 3d": {"electrons_per_atom": 10.0, "centre_eV": -7.12, "lower_mark_eV": -7.2, "upper_mark_eV": -7.1}, "In 5s": {"electrons_per_atom": 1.6, "centre_eV": -5.15, "lower_mark_eV": -6.1, "upper_mark_eV": -3.2}, "In 5p": {"electrons_per_atom": 3.5, "centre_eV": -1.04, "lower_mark_eV": -3.2, "upper_mark_eV": -0.2}}, "states_at_the_fermi_level_per_eV_per_atom": 0.58, "mean_states_per_eV_per_atom_in_ranges_from_the_fermi_level": {"−1.5 to 0 eV": 0.68, "−0.3 to 0 eV": 0.6, "0 to 0.3 eV": 0.55, "0 to 1.5 eV": 0.45}, "shares_at_the_fermi_level_percent": {"In 5p": 43, "Sr 4d": 22, "Ca 3d": 18, "In 5s": 1, "the rest": 15}, "states_at_the_fermi_level_per_eV_per_atom_of_its_element": {"Sr 4d": 0.52, "Ca 3d": 0.41, "Zn 3d": 0.007, "In 5s": 0.022, "In 5p": 1.01}}, "ground_state": {"method": "r²SCAN", "program": "our DFT code", "energy_above_hull_meV_per_atom": 57, "magnetic_order": "none"}, "notes_on_the_results": {"notes": ["Within 1.5 eV of the Fermi level the density of states, per eV and atom and averaged over about 0.1 eV, is highest (1.08) at −0.90 eV. It stays above half of that from −1.13 to +0.18 eV. Within 1.5 eV of the Fermi level it is lowest (0.20) at +0.50 eV."]}, "run_times": {"this_property": ["Our DFT code, r²SCAN single point with density of states, 2 runs (4 atoms, 8×8×8 k-mesh, 15×15×15 k-mesh for the density of states): 22 to 26 s each on 4 vCPUs (AMD EPYC).", "Of these, the runs added for the analysis of the shells (methods run: r²SCAN) used 88 vCPU-seconds.", "Of these, the runs added for the analysis of the Fermi level (methods run: r²SCAN) used 1.7 vCPU-minutes.", "A calculation may also rest on runs that weren't added for it."]}}